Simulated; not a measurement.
{"formula": "InAsSe3", "space_group": "C2/m", "property": "point defect", "of": {"defect": "As vacancy"}, "method": {"name": "r²SCAN+rVV10 supercell at one k-point, searched from several starting structures in PBEsol, corrected for its size, and set against HSE06's band edges", "program": "VASP 6.6.1, with our DFT code for the band edges and the permittivity, and pydefect 0.10.1 for the correction"}, "notes": ["Only the nearest neighbours are listed, so longer bonds may be left out."], "caution": "Some of these results are doubtful; see the notes after them.", "values": {"stable_charges": null, "transition_levels": null, "formation_energy_with_fermi_level_at_valence_band_top_eV": null, "formation_energy_with_fermi_level_in_mid_gap_eV": null}, "structure": {"cell": {"a": 16.908, "b": 3.679, "c": 10.614, "beta": 117.26}, "sites": [["In", "4i", 0.1568, 0, 0.3894], ["As", "4i", 0.441, 0, 0.2337], ["Se", "4i", 0.1451, 0, 0.9233], ["Se", "4i", 0.3182, 0, 0.4097], ["Se", "4i", 0.4313, 0, 0.8148]], "relaxed_in": "r²SCAN+rVV10", "starting_structure": "a calculated one from the Alexandria database"}, "ground_state": {"method": "r²SCAN+rVV10", "program": "our DFT code", "energy_above_hull_meV_per_atom": 102, "magnetic_order": "none"}, "notes_on_the_results": {"notes": ["Charges from +3 to −3 were calculated, in a supercell of 50 atoms whose images lie 10.6 Å apart. There, at one mean-value k-point, away from Γ, VASP relaxed 40 defect structures with PBEsol, and then, with r²SCAN+rVV10, the best at each charge that the defect held. A relaxation stops, often at its first step in the second functional, once it is predicted to gain under 4 meV more in the first or 8 meV in the second, and that gain is counted. One that runs out of steps may have up to 50 meV left. The size correction (after Kumagai and Oba) uses a static permittivity of 5.8 to 12.4 by axis, from our DFT code's perturbation theory with r²SCAN. That functional gives this crystal a direct gap of only 0.45 eV, so the permittivity is a rough one, from a coarse k-mesh that avoids the points of high symmetry.", "The band edges are HSE06's, by our DFT code, 0.9 eV apart. Aligned by the mean electrostatic potential, HSE06's valence-band top lies 0.20 eV below r²SCAN+rVV10's, and its conduction-band bottom 0.29 eV above r²SCAN+rVV10's, whose gap is 0.39 eV with the supercell's settings. Unless it is said below, a deep level stays put while those edges move, so its depth changes by that edge's shift.", "The defect's levels aren't settled, since at a charge of +1 the whole cell rearranged. Started from the same rearrangement, the perfect supercell gains nothing that matters in PBEsol, so the rearrangement is the defect's own, and reaches too far for this cell.", "The study goes on without counting those runs of the defect, so none of the numbers below is settled. As the Fermi level rises through the gap, the defect's charge goes from +1 to 0, then −1. (+1/0) lies 0.45 eV above the valence-band top and 0.42 eV below the conduction-band bottom. (0/−1) lies 0.49 eV above the valence-band top and 0.38 eV below the conduction-band bottom.", "At a charge of −1, one Se atom nearby moves 2.2 Å, into the empty site, and then has 1 Se at 2.40 Å and 1 In at 2.62 Å. At a charge of 0, with one unpaired electron and 50% of the atoms' spin on one As, one Se atom nearby moves 2.8 Å, into the empty site, and then has 2 Se at 2.33 to 2.41 Å. At a charge of +1, one Se atom nearby moves 2.8 Å, into the empty site, and then has 2 Se at 2.33 to 2.40 Å, while one other Se atom moves 1.4 Å.", "Formation energy, not settled: 0.71 eV with the Fermi level in mid-gap (0.28 eV at the valence-band top and 0.35 eV at the conduction-band bottom), under the conditions of growth that favour the defect most, with a chemical potential, counted from the element at 0 K, of −0.34 eV for As, in equilibrium with elemental Se and solid As₂Se₃ from the Materials Project. Under the conditions that favour it least, it costs 0.34 eV more. These energies put the crystal 102 meV per atom above its competing phases of other formulas, so it is taken as level with them, which narrows the chemical potentials' range or fixes them.", "At a charge of 0 the defect can capture a hole from the valence-band top, which frees 0.45 eV. Its luminescence isn't settled, since its levels aren't, so these numbers are only for information. The atoms then rearrange, by 20.8 amu^½ Å in mass-weighted distance, and give 0.77 eV to phonons, which is more than that, so it gives off no light. Of that relaxation, 0.06 eV is the correction for the cell's size, mostly for the ions' polarisation beyond it. The motion and its forces are only those within the cell. An atom moves by 1.5 Å or more, so that distance is too long if a like site lies nearer. By the forces that set off that motion, the phonons' mean energy is 7 meV, and so the Huang–Rhys factor is 109. The two states' parabolas cross 0.03 eV up, which is the classical barrier to capture without light. Any error in HSE06's gap passes into these energies.", "At a charge of +1 and −1 at least one starting structure didn't settle, or rearranged the whole cell, and is left out. At a charge of −1 or above, the vacancy's holes can bond the anions around it in many ways. So further starting structures brought those anions together, or moved one towards the empty site. The most promising new structures, if any, were also relaxed in r²SCAN+rVV10, and count where it finds them clearly lower. A still lower one isn't ruled out.", "These further numbers aren't settled. Another state at a charge of +1 isn't counted, since the whole cell rearranged. If it is counted, then by r²SCAN+rVV10's own states, at +3, +2, +1, 0, −1, −2 and −3, (+1/−1) lies 0.31 eV below the conduction-band bottom. The formation energy in mid-gap is then 0.53 eV, under the conditions of growth that favour the defect most.", "The remaining notes are on the crystal's structure and ground state.", "In r²SCAN+rVV10, a gap as narrow as this crystal's is often half the real one, or less."], "on_the_method": {"known_error": "This sort of defect wasn't checked systematically, but donors' levels deeper than 0.1 eV were 0.4 eV from measured ones on average, and anion vacancies' 0.6 eV; formation energies were 0.5 eV off for Schottky and Frenkel pairs, nearly all in halides, and a like calculation of neutral oxygen vacancies was 0.8 eV off."}}, "run_times": {"this_property": ["Our DFT code, r²SCAN single point, 2 runs (10 atoms): 11 s (36 k-points) and 21 s (144 k-points) on 4 vCPUs (AMD EPYC).", "Our DFT code, r²SCAN single point with band energies, 2 runs (10 atoms, 81 k-points): 9 s (bands at 52 k-points) and 15 s (bands at 132 k-points) on 16 vCPUs (AMD EPYC).", "Our DFT code, r²SCAN single point with band energies, 3 runs (10 atoms, 81 k-points, bands at 10 k-points): 13 to 17 s each on 4 vCPUs (AMD EPYC), summing to 44 s.", "Our DFT code, HSE06 single point with band energies (10 atoms, 81 k-points, bands at 8 k-points): 4.2 min on 16 vCPUs (AMD EPYC).", "Our DFT code, r²SCAN single point with band energies (10 atoms, 81 k-points, bands at 4 k-points): 19 s on 4 vCPUs (Intel Xeon).", "Our DFT code, r²SCAN DFPT permittivity and Born charges with their ground state (10 atoms, 36 k-points): 2.7 min on 16 vCPUs (AMD EPYC).", "Our DFT code, r²SCAN DFPT Γ-point phonons with their ground state (10 atoms, 36 k-points): 16 min on 16 vCPUs (Intel Xeon).", "pydefect, finite-size charge corrections, 52 runs: 2 to 4 s each on 4 vCPUs, summing to 2.0 min.", "Its runs, timed or not, include those on the perfect crystal, and any on an element, but not those behind its hull of competing phases."]}}